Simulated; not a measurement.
{"film": "amorphous In–Ga–Zn oxide (In:Ga:Zn = 2:3:1)", "defect": "an oxygen vacancy", "method": "Plane-wave PAW DFT in VASP 6.6.1, with the potentials In_d, Ga_d_GW, Zn, O and H, at 450 eV, in a periodic amorphous cell of about 72 metal atoms, made self-consistent at the one k-point (¼, ¼, ¼). Each run begins with a rough one in PBEsol, which in a charged cell gives a BRMIX warning, as it starts from neutral atoms. Every run is a single point at a structure that r²SCAN relaxed in our DFT code, in a cell that a learned potential had quenched. A defect's structure is a minimum from a search about one site. It needn't be the lowest there, nor its charge the stable one. The cell has one defect for about 100 O, and a uniform background cancels any charge. Its O are matched to the perfect film's by the least movement, which also names any vacant site, and a distance from the defect is from the nearest of that site and its H. The O K edge is the absorption of X-rays by one O's 1s electron, in the dipole approximation, as the mean of three polarisations. The cell is made self-consistent, without spin, with a whole 1s electron or half of one taken from that O and from the cell, in the meta-GGA r²SCAN or LAK. With that density held, the empty levels are found at four special k-points. A line's energy is its level, plus the cost in total energy of the whole hole in the same functional, plus one constant for each method, which puts crystalline ZnO's highest peak at 537.6 eV, the median of seven published spectra, which span 1.1 eV. Lines are Gaussians, 1 eV wide at half height, and there are no vibrations or excitations of a second electron. Everything is for 528 to 548 eV. The edge is where the cross-section first reaches 0.25 Mb, the mean energy is weighted by it, and a peak is a maximum that stands out by 3% of the highest. An initial-state shift is the depth of r²SCAN's 1s level with no hole, less the mean in the perfect cell. For that, the levels of the half of the atoms that lie furthest from the defect are aligned with the perfect cell's. The O is the hydroxyl's, or at a vacancy the one within 4 Å whose level the vacancy changes most, up or down. It's compared with the O at the same site of the perfect film. A film's spectrum would be the mean over all its O. In, Ga and Zn count as bonded to O within 2.65, 2.35 and 2.5 Å, and to H within 2.45, 2.2 and 2.25, and H to O within 1.3.", "film's_making": "The film is modelled by 8 cubic, periodic and stoichiometric cells of 174 atoms, with no surface and no hydrogen of their own. A learned potential cooled each from a melt, at 10 K/ps from 1,900 to 700 K, at no pressure. r²SCAN relaxed the cells to zero pressure, though a cube keeps a shear stress of about 1 GPa, and aged them: it put a vacancy (neutral, and +2) or a proton at each O, or a hydride beside each metal atom, relaxed, undid that and relaxed again, and kept any form that was over 0.04 eV lower with no O–O or metal–metal bond. A wider search can still find lower ones. A sputtered or ALD film isn't made so, and its structure may differ.", "known_errors": "At three sites in r²SCAN with a whole hole, a 3×3×3 mesh in place of the four k-points changed the cross-section by 1% on average, and moved the edge and peaks by at most 0.1 eV, though a faint peak can come or go. No larger cell was tried, and no second code has repeated a spectrum.", "lab_check": "Six measured peaks of crystalline β-Ga₂O₃, In₂O₃ and Mg(OH)₂ were compared with our nearest ones. On the scale that we had fixed beforehand, from the highest peaks of ZnO and MgO, r²SCAN's with a whole hole were 1.0 eV off on average, or 30% of the peaks' spacing, which misses our bar of 15%. That matched different peaks of MgO, so after seeing the spectra we set the scale here on ZnO alone. On it the miss is 0.5 eV (15%) with a whole hole in either functional, which is no fresh test. Half a hole does as well on the oxides, but gives no separate first peak in the hydroxide. The heights weren't checked, and we found no measured spectrum of a film like these or of a defect.", "series": "O K edges: oxygen vacancies in amorphous In–Ga–Zn oxide (In:Ga:Zn = 2:3:1)", "cell": {"name": "cell 2, site 158", "atoms_with_no_defect": "In24 Ga36 Zn12 O102", "side_Å": 12.98, "film's_density_g/cm³": 5.81}, "charge": "0", "metals_about_the_vacant_site_in_the_perfect_film": "In2Ga", "atoms_within_4_Å_of_the_defect_or_described_below,_by_their_numbers_in_this_cell,_xyz_in_Å": "the vacant site: 0.00 0.00 0.00; In 23: -1.13 -1.40 1.27; In 1: 2.28 0.45 -0.16; O 97: -1.86 0.67 1.48; O 127: 1.54 -0.82 -1.77; O 150: -1.66 1.52 -1.26; O 78: 2.18 -0.31 1.76; Ga 43: -1.86 2.20 0.47; In 4: -2.54 -0.36 -1.47; O 151: -0.56 -3.18 -0.11; O 133: -0.42 3.22 0.89; O 144: -2.86 -1.79 -0.06; Zn 65: -0.38 -2.62 -2.10; O 146: 2.14 -2.85 0.40; O 72: 2.81 2.04 -1.31; O 87: -1.75 -1.51 -2.98; Ga 30: 2.55 -2.47 -1.36; Ga 24: -1.14 2.57 -2.68; O 131: 1.13 2.08 3.18; O 160: 3.80 -1.13 -0.43", "about_this_form": ["In r²SCAN this form's highest filled level lies over the conduction edge or within 0.3 eV of it, so in a larger cell the band may take its electrons."], "O": "atom 78", "is": "the most changed O within 4 Å", "neighbours_(and_how_many_O_each_metal_has)": "Ga at 1.94 Å (6 O), Ga at 1.97 Å (5 O), In at 2.06 Å (5 O)", "from_the_defect_Å": 2.81, "in_the_perfect_film": "Ga at 1.90 Å (6 O), Ga at 1.93 Å (5 O), In at 2.10 Å (6 O)", "moved_from_there_Å": 0.11, "initial-state_shift_in_r²SCAN_eV": -0.23, "of_which_the_change_from_the_perfect_film_eV": 0.45, "absorption_in_the_perfect_film": {"cross-section_in_Mb_at_every_0.5_eV_from_528_eV": {"r²SCAN, whole hole": "0.00 0.00 0.00 0.00 0.01 0.04 0.12 0.24 0.35 0.48 0.60 0.65 0.75 0.90 0.93 0.74 0.54 0.44 0.48 0.59 0.69 0.70 0.68 0.72 0.82 0.84 0.79 0.80 0.89 0.84 0.61 0.43 0.38 0.36 0.32 0.30 0.30 0.29 0.28 0.26 0.26", "r²SCAN, half a hole": "0.00 0.00 0.00 0.01 0.04 0.10 0.18 0.26 0.37 0.52 0.56 0.53 0.64 0.92 1.04 0.85 0.60 0.51 0.56 0.65 0.71 0.71 0.71 0.80 0.95 0.98 0.94 1.03 1.19 1.09 0.79 0.61 0.55 0.48 0.43 0.41 0.39 0.36 0.34 0.32 0.30", "LAK, whole hole": "0.00 0.00 0.00 0.00 0.01 0.05 0.14 0.24 0.35 0.46 0.55 0.61 0.72 0.90 0.94 0.74 0.53 0.44 0.48 0.58 0.65 0.67 0.66 0.70 0.78 0.80 0.76 0.78 0.87 0.81 0.59 0.42 0.37 0.35 0.32 0.30 0.30 0.29 0.27 0.26 0.26"}, "peaks_in_eV_(and_Mb)": {"r²SCAN, whole hole": "534.8 (0.95), 538.3 (0.71), 540.3 (0.85), 542.1 (0.90)", "r²SCAN, half a hole": "532.8 (0.56), 534.9 (1.05), 540.3 (0.99), 542.1 (1.20)", "LAK, whole hole": "534.8 (0.96), 540.3 (0.80), 542.1 (0.87)"}, "edge_eV": {"r²SCAN, whole hole": 531.56, "r²SCAN, half a hole": 531.43, "LAK, whole hole": 531.53}, "mean_energy_eV": {"r²SCAN, whole hole": 538.9, "r²SCAN, half a hole": 539.26, "LAK, whole hole": 538.89}}, "absorption_with_the_defect": {"cross-section_in_Mb_at_every_0.5_eV_from_528_eV": {"r²SCAN, whole hole": "0.00 0.00 0.00 0.00 0.02 0.16 0.41 0.48 0.37 0.31 0.39 0.53 0.69 0.90 0.92 0.76 0.57 0.45 0.48 0.58 0.64 0.68 0.68 0.71 0.80 0.87 0.82 0.74 0.74 0.70 0.55 0.42 0.36 0.35 0.34 0.33 0.32 0.32 0.32 0.31 0.30", "r²SCAN, half a hole": "0.00 0.00 0.00 0.02 0.12 0.35 0.57 0.57 0.40 0.34 0.39 0.44 0.61 0.92 1.05 0.87 0.62 0.54 0.58 0.63 0.68 0.71 0.72 0.78 0.93 1.04 1.02 0.99 1.00 0.87 0.68 0.55 0.48 0.45 0.42 0.39 0.39 0.39 0.38 0.38 0.35", "LAK, whole hole": "0.00 0.00 0.00 0.00 0.04 0.22 0.43 0.42 0.30 0.28 0.37 0.50 0.67 0.88 0.92 0.77 0.57 0.45 0.48 0.57 0.60 0.64 0.65 0.69 0.79 0.84 0.79 0.72 0.72 0.68 0.54 0.41 0.36 0.35 0.34 0.33 0.32 0.33 0.32 0.30 0.29"}, "peaks_in_eV_(and_Mb)": {"r²SCAN, whole hole": "531.3 (0.49), 534.8 (0.94), 540.5 (0.87)", "r²SCAN, half a hole": "531.2 (0.61), 534.9 (1.05), 540.6 (1.05)", "LAK, whole hole": "531.2 (0.45), 534.8 (0.93), 540.5 (0.84)"}, "edge_eV": {"r²SCAN, whole hole": 530.68, "r²SCAN, half a hole": 530.29, "LAK, whole hole": 530.56}, "mean_energy_eV": {"r²SCAN, whole hole": 538.79, "r²SCAN, half a hole": 538.93, "LAK, whole hole": 538.81}}, "change_from_the_perfect_film_eV": {"edge": {"r²SCAN, whole hole": -0.89, "r²SCAN, half a hole": -1.14, "LAK, whole hole": -0.97}, "mean energy": {"r²SCAN, whole hole": -0.11, "r²SCAN, half a hole": -0.33, "LAK, whole hole": -0.08}}, "run_times": ["r²SCAN ground state, with core levels and field gradients, in VASP, 2 runs (173 to 174 atoms): 428 to 697 s each on 16 vCPUs (AMD EPYC).", "r²SCAN single point with a core hole, and its absorption at that density, in VASP, 2 runs (173 to 174 atoms): 1,924 to 3,104 s each on 16 vCPUs (AMD EPYC).", "r²SCAN single point with half a core hole, and its absorption at that density, in VASP, 2 runs (173 to 174 atoms): 1,608 to 2,446 s each on 16 vCPUs (AMD EPYC).", "LAK single point with a core hole, and its absorption at that density, in VASP, 2 runs (173 to 174 atoms): 2,200 to 2,214 s each on 16 vCPUs (AMD EPYC, Intel Xeon).", "LAK ground state, with core levels and field gradients, in VASP, 2 runs (173 to 174 atoms): 854 to 995 s each on 16 vCPUs (AMD EPYC, Intel Xeon)."]}